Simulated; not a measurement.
{"material": "Pm-3m NdHg(110) on I4/m Nb₂₁S₈(110)", "family": "joints between two conductors", "design": {"substrate": "Nb21S8", "film": "NdHg", "fit": 1}, "method": "One abrupt interface between two stoichiometric slabs in vacuum, at 0 K, with the film strained to the substrate. Indices are on the axes of each space group's standard setting. Each crystal was relaxed beforehand in r²SCAN+rVV10 in VASP. The learned potential PET-MAD ranked its faces and endings, and with D3 chose the arrangement, and but for magnetic metals and some other magnets set the film's thinning and inner displacements and each slab's far face, which DFT holds as they are. r²SCAN+rVV10 in our DFT code (PAW, 480 eV, dipole correction) relaxed up to 6 Å on each side of the interface, and the same atoms of each slab alone, for up to three pairs of endings. The values are those of the pair with the highest work of separation less the cost of its two cuts, which is the potential's less what the bare slabs gain in DFT.", "check_against_measurements": {"summary": "The works were compared with published values for 30 pairs. The 6 pairs of solid elements, whose values rest on estimated surface energies, were 0.27 J/m² off (root mean square), but the 24 of a metal on a carbide, nitride or boride, mostly measured as liquid drops and then raised by 28% (the median by which the solid metals' calculated surface energies exceed their liquids' measured surface tensions), were 1.3 J/m² too high on average, and their differences hardly beat predicting none (1.15 against 1.26 J/m²). The work functions of 41 faces, nearly all of elements, were 0.31 eV off, and 0.11 eV too low on average. Works between other compounds, and the distance, are unchecked. About a fifth of the library was added after this comparison: most of its magnets, ordered alloys and semimetals, every crystal of over 24 atoms, and those with Pr, Nd or a noble gas.", "properties": {"work of separation": {"bar": "missed, with an error in a change of 1.18 J/m², against a bar of 0.45 and 1.44 for predicting no change", "least_change_taken_as_resolved": "1.45 J/m²"}, "contact potential": {"bar": "missed, with an error in a change of 0.41 eV, against a bar of 0.30 and 0.82 for predicting no change", "least_change_taken_as_resolved": "0.45 eV"}}}, "warnings": ["The 4f electrons of Nd are held in the core, as for a trivalent atom, by pslibrary's PAW files with an added f projector that was set by agreement with VASP.", "Only those faces of Nb₂₁S₈ that have small cells were tried, so it may have one of lower energy.", "Nothing tests how far the two crystals would react in time, or whether this interface could be grown. Other faces, endings or oxygen contents can give very different values."], "caution": "Some of these results are doubtful; see the notes after them.", "substrate": {"formula": "Nb21S8", "space_group": "I4/m", "lattice_lengths_A": [16.8, 16.8, 3.359], "face": "(110)", "cells_in_the_ending": 1, "outer_planes_before_relaxing": "Nb, Nb at 0.5 Å, Nb₂ at 1.4 Å, NbS at 2.0 Å", "on_the_relaxed_bare_face": "each element's outermost atom lies at a depth of 0.0 Å for Nb and 1.4 Å for S", "bare_work_function_eV": 3.61}, "film": {"formula": "NdHg", "space_group": "Pm-3m", "lattice_lengths_A": [3.8, 3.8, 3.8], "face": "(110)", "cells_in_the_ending": 1, "outer_planes_before_relaxing": "NdHg, NdHg at 2.7 Å", "on_the_relaxed_bare_face": "each element's outermost atom lies at a depth of 0.0 Å for Nd and 0.1 Å for Hg", "note": "The lattice lengths are the unstrained crystal's, and the bare levels the strained film's.", "bare_work_function_eV": 3.45}, "fit": "4 cells of NdHg(110) on 2 of Nb₂₁S₈(110), with [1-1-1] along [001], in 79.8 Å² and 98 atoms; the film is strained by +2.8% and −5.0% in the plane and +2.3% along its normal", "values": {"work_of_separation_J_per_m2": 2.8, "shortest_distance_across_A": 2.72, "contact_potential_eV": -0.16}, "standard_errors": {}, "definitions": {"work_of_separation_J_per_m2": "The energy to part the interface into two relaxed slabs, with the film still strained.", "shortest_distance_across_A": "The shortest distance between an atom of the substrate and one of the film.", "contact_potential_eV": "The film's work function less the substrate's, on the bare faces that join."}, "search": ["the learned potential PET-MAD, with D3's dispersion, relaxed 32 placings of 2 pairs of endings, and has a work of separation of 2.91 J/m² for this one", "Nb₂₁S₈ ends, before relaxing and in one cell of its face, in Nb, Nb at 0.5 Å, Nb₂ at 1.4 Å, NbS at 2.0 Å", "NdHg ends, before relaxing and in one cell of its face, in NdHg, NdHg at 2.7 Å", "the potential has no spin, and was given La in place of Nd"], "other_endings": ["in the same DFT with Nb₂₁S₈ ending in Nb₂S, S at 0.6 Å, NbS at 1.4 Å, Nb₃ at 2.4 Å, which ranks 0.75 J/m² behind: contact potential +0.03 eV and work of separation 2.08 J/m², with a bare work function of 3.42 eV for Nb₂₁S₈ and Nd–S nearest across (its joined cell's furthest atom, of Nd, moved 0.99 Å)"], "bonding": "shortest distance across 2.72 Å (Nd–Nb, the film's atom first); contacts within 1.17 times their covalent radii and 0.7 Å of both atoms' shortest: Nd–Nb 15.0 per nm² at 2.72–3.59 Å, Hg–Nb 17.5 per nm² at 2.86–3.30 Å", "structure": {"cell_A": [[-6.718, 0.0, 0.0], [1.68, -11.88, 0.0], [0.0, 0.0, 38.4]], "symbols": "S Nb Nb S Nb S Nb Nb Nb S Nb S Nb Nb S Nb Nb Nb Nb S Nb Nb Nb Nb S Nb Nb Nb Nb S Nb Nb S Nb S Nb Nb Nb S Nb S Nb Nb S Nb Nb Nb Nb S Nb Nb Nb Nb S Nb Nb Nb Nb Nd Hg Nd Hg Nd Hg Nd Hg Nd Hg Nd Hg Nd Hg Nd Hg Nd Hg Nd Hg Nd Hg Nd Hg Nd Hg Nd Hg Nd Hg Nd Hg Nd Hg Nd Hg Nd Hg Nd Hg", "substrate_atoms": 58, "positions_from_the_learned_potential_A": [[-5.04, -1.01, 7.03], [0.0, -4.74, 7.44], [-5.03, -11.04, 7.59], [-5.04, -6.57, 7.84], [0.0, -2.26, 8.51], [0.0, -9.43, 8.51], [-5.04, -4.66, 9.51], [0.0, -11.87, 9.46], [-0.0, -7.24, 9.64], [-5.04, -2.37, 10.41], [-5.04, -9.69, 10.48], [0.0, -5.04, 11.42], [0.0, -1.01, 11.75], [-5.04, -6.79, 11.92], [0.0, -10.99, 11.9], [-5.04, -3.53, 12.61], [-0.0, -8.81, 13.01], [0.0, -5.57, 13.95], [-5.05, -0.08, 14.18], [-5.04, -10.07, 14.54], [0.01, -2.33, 14.6], [-5.05, -7.46, 15.09], [-5.02, -4.33, 15.85], [-0.01, -9.46, 16.24], [-5.04, -1.65, 16.36], [-5.03, -11.73, 16.8], [-0.01, -6.3, 17.18], [0.08, -3.01, 17.65], [-5.11, -8.32, 18.11], [-1.68, -1.01, 7.03], [-3.36, -4.74, 7.44], [-1.67, -11.04, 7.59], [-1.68, -6.57, 7.84], [-3.36, -2.26, 8.51], [-3.36, -9.43, 8.51], [-1.68, -4.66, 9.51], [-3.35, -11.87, 9.46], [-3.36, -7.24, 9.64], [-1.68, -2.37, 10.41], [-1.68, -9.69, 10.48], [-3.36, -5.04, 11.42], [-3.36, -1.01, 11.75], [-1.68, -6.79, 11.92], [-3.36, -10.99, 11.9], [-1.68, -3.53, 12.61], [-3.37, -8.81, 13.02], [-3.36, -5.55, 13.96], [-1.67, -0.09, 14.17], [-1.69, -10.07, 14.53], [-3.35, -2.34, 14.61], [-1.69, -7.46, 15.08], [-1.67, -4.32, 15.92], [-3.37, -9.41, 16.27], [-1.65, -1.65, 16.37], [-1.69, -11.74, 16.7], [-3.38, -6.23, 17.16], [-3.34, -2.96, 17.64], [-1.76, -8.17, 18.12], [-4.01, -1.23, 31.37], [-5.27, -4.2, 31.18], [-6.32, -2.72, 28.38], [-2.95, -2.72, 28.58], [-4.0, -1.24, 25.58], [-5.26, -4.21, 25.58], [-6.29, -2.58, 22.46], [-2.81, -2.63, 22.79], [-4.12, -1.57, 19.77], [-5.07, -4.81, 19.34], [-1.91, -4.2, 31.37], [-3.17, -7.17, 31.18], [-4.22, -5.69, 28.38], [-0.85, -5.69, 28.58], [-1.91, -4.21, 25.58], [-3.16, -7.18, 25.58], [-4.33, -5.43, 22.68], [-0.92, -5.5, 22.94], [-1.68, -4.65, 19.84], [-3.47, -7.28, 20.26], [0.19, -7.17, 31.37], [-1.07, -10.14, 31.18], [-2.12, -8.66, 28.38], [-5.47, -8.66, 28.58], [0.19, -7.18, 25.58], [-1.07, -10.15, 25.58], [-1.94, -8.59, 22.8], [-5.13, -8.68, 22.88], [-0.04, -7.48, 20.48], [-0.33, -10.56, 19.1], [-4.43, -10.14, 31.37], [-0.65, -1.23, 31.18], [-0.02, -11.63, 28.38], [-3.37, -11.63, 28.58], [-4.42, -10.15, 25.58], [-0.65, -1.24, 25.58], [-0.13, -11.41, 22.38], [-3.41, -11.55, 22.85], [-3.68, -10.46, 19.78], [-0.74, -1.24, 19.72]], "relaxed_positions_A": [[-5.04, -1.01, 7.03], [0.0, -4.74, 7.44], [-5.03, -11.04, 7.59], [-5.04, -6.57, 7.84], [0.0, -2.26, 8.51], [0.0, -9.43, 8.51], [-5.04, -4.66, 9.51], [0.0, -11.87, 9.46], [-0.0, -7.24, 9.64], [-5.04, -2.37, 10.41], [-5.04, -9.69, 10.48], [0.0, -5.04, 11.42], [0.0, -1.01, 11.75], [-5.04, -6.79, 11.92], [0.0, -10.99, 11.9], [-5.04, -3.53, 12.61], [0.0, -8.81, 13.01], [0.0, -5.56, 13.97], [-5.04, -0.07, 14.16], [-5.04, -10.06, 14.51], [-0.0, -2.32, 14.64], [-5.04, -7.48, 15.09], [-5.03, -4.34, 15.85], [-0.01, -9.49, 16.24], [-5.04, -1.67, 16.39], [-5.05, -11.76, 16.88], [-0.04, -6.32, 17.16], [0.13, -3.04, 17.7], [-5.06, -8.23, 18.12], [-1.68, -1.01, 7.03], [-3.36, -4.74, 7.44], [-1.67, -11.04, 7.59], [-1.68, -6.57, 7.84], [-3.36, -2.26, 8.51], [-3.36, -9.43, 8.51], [-1.68, -4.66, 9.51], [-3.35, -11.87, 9.46], [-3.36, -7.24, 9.64], [-1.68, -2.37, 10.41], [-1.68, -9.69, 10.48], [-3.36, -5.04, 11.42], [-3.36, -1.01, 11.75], [-1.68, -6.79, 11.92], [-3.36, -10.99, 11.9], [-1.68, -3.53, 12.61], [-3.35, -8.82, 13.02], [-3.36, -5.55, 13.96], [-1.68, -0.07, 14.17], [-1.68, -10.05, 14.51], [-3.35, -2.32, 14.63], [-1.69, -7.48, 15.08], [-1.67, -4.35, 15.9], [-3.37, -9.46, 16.27], [-1.65, -1.72, 16.45], [-1.69, -11.77, 16.8], [-3.34, -6.26, 17.12], [-3.38, -3.02, 17.62], [-1.74, -8.24, 18.16], [-4.13, -1.31, 31.17], [-5.39, -4.28, 30.99], [-6.44, -2.8, 28.19], [-3.07, -2.8, 28.38], [-4.12, -1.31, 25.39], [-5.38, -4.28, 25.39], [-6.36, -2.62, 22.49], [-2.83, -2.67, 22.72], [-4.1, -1.64, 19.85], [-5.04, -4.89, 19.29], [-2.03, -4.28, 31.17], [-3.29, -7.25, 30.99], [-4.34, -5.77, 28.19], [-0.97, -5.77, 28.38], [-2.03, -4.28, 25.39], [-3.29, -7.25, 25.39], [-4.3, -5.49, 22.63], [-0.89, -5.54, 22.84], [-1.68, -4.61, 19.85], [-3.39, -7.24, 20.27], [0.07, -7.25, 31.17], [-1.19, -10.22, 30.99], [-2.24, -8.74, 28.19], [-5.59, -8.74, 28.38], [0.07, -7.25, 25.39], [-1.19, -10.22, 25.39], [-2.11, -8.6, 22.77], [-5.23, -8.72, 22.85], [0.05, -7.49, 20.51], [-0.29, -10.53, 19.14], [-4.55, -10.22, 31.17], [-0.77, -1.31, 30.99], [-0.14, -11.71, 28.19], [-3.49, -11.71, 28.38], [-4.54, -10.22, 25.39], [-0.77, -1.31, 25.39], [-0.12, -11.48, 22.32], [-3.42, -11.59, 22.69], [-3.68, -10.43, 19.71], [-0.7, -1.21, 19.74]], "largest_force_eV_per_A": 0.035}, "notes_on_the_results": {"warnings": ["The joined cell has rearranged, moving an atom of Hg in NdHg by 1.2 Å, and another search could end elsewhere."]}, "run_times": ["structure search with the learned potential PET-MAD and D3 (98 atoms): 186 s on 16 vCPUs (Intel Xeon).", "r²SCAN+rVV10 relaxation of a slab in our DFT code, 5 runs (40 to 98 atoms): 74 to 990 s each on 16 vCPUs (AMD EPYC, Intel Xeon).", "r²SCAN+rVV10 single point of a slab in our DFT code, 5 runs (40 to 98 atoms): 48 to 391 s each on 16 vCPUs (AMD EPYC)."]}